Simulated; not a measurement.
{"formula": "GdYbS3", "space_group": "Cmcm", "property": "refractive index and optical absorption", "method": {"name": "r²SCAN by independent particles, moved to HSE06's gap, without excitons, local fields, phonons or spin–orbit coupling", "program": "dft", "known_error": "We have no test on compounds of ytterbium, and in our tests on 54 other crystals with direct gaps over 1.2 eV, it missed the refractive index measured below the gap by 3% on average."}, "notes": ["Spin–orbit coupling, which is left out, splits a partly filled f shell, and may change the gap and this spectrum markedly.", "The onsets share the error of HSE06's gap. We have no test on such magnets, and in our tests on 44 magnetic insulators of 3d metals HSE06 missed the measured gap by 0.7 eV on average.", "The remaining notes are on the crystal's structure and ground state.", "r²SCAN binds trivalent Yb too weakly, by about 0.6 eV for each Yb atom beyond its usual error, and divalent YbCl₂ by 0.4, in our tests against measurement. It also puts Yb's filled 4f levels too high, which narrows the gap of a compound of divalent Yb or closes it.", "Beside the open 4f shell of trivalent Ce, Eu or Yb, the gap in r²SCAN usually opens at the 4f levels, and was 4 to 8 times too narrow in our tests on five oxides.", "r²SCAN can choose the wrong magnetic order, or give one to a crystal that really has none."], "caution": "Some of these results are doubtful; see the notes after them.", "structure": {"cell": {"a": 3.824, "b": 12.53, "c": 9.428}, "sites": [["Gd", "4c", 0, 0.2514, 0.25], ["Yb", "4a", 0, 0, 0], ["S", "4c", 0, 0.9072, 0.25], ["S", "8f", 0, 0.3554, 0.5695]], "relaxed_in": "r²SCAN", "starting_structure": "a guess, made by putting other elements into another crystal's structure, and relaxing or resizing it with learned potentials"}, "values": {"refractive_index_at_long_wavelengths": 2.94, "electronic_permittivity": 8.62, "refractive_index_at_589_nm": 1.81, "refractive_index_at_589_nm_by_polarisation": {"along a": 1.56, "along b": 2.42, "along c": 1.56}, "birefringence_at_long_wavelengths": 0.183, "birefringence_at_589_nm": 0.877, "abbe_number": null, "onset_of_direct_absorption_at_1_per_μm_eV": 1.71, "onset_above_band_gap_eV": 0.08, "onset_of_direct_absorption_at_10_per_μm_eV": 1.85, "direct_absorption_at_589_nm_per_μm": 59, "efficiency_of_an_ideal_solar_cell_0.5_μm_thick_by_direct_absorption_percent": 26.9}, "ground_state": {"method": "r²SCAN", "program": "dft", "energy_above_hull_meV_per_atom": 54, "magnetic_order": "antiferromagnetic", "kind_of_order_is_decided_in_this_method": false}, "notes_on_the_results": {"notes": ["The shift to HSE06's gap, of 1.52 eV, is probably set by d or f levels. It would then be false for the other transitions, and this spectrum far from the real one.", "Every transition is moved up by 1.52 eV, which makes the least direct gap 1.70 eV, as in HSE06. The band gap in HSE06 is 1.63 eV, and without phonons nothing is absorbed between the two.", "The transition across r²SCAN's least direct gap is forbidden or nearly so: its Kane energy 2|p|²/m is under 0.01 eV. No transition at that point up to 3.0 eV higher has a mean Kane energy of 1 eV.", "Some polarisation reaches 1 per μm at 1.70 eV, and at 1.81 eV all of them do, a spread of 0.11 eV. By axis, it is first reached at 1.81 eV along a, 1.80 eV along b and 1.70 eV along c.", "Up to 9 eV, the mean ε₂, smoothed by 0.1 eV, has peaks of 21 at 2.0 eV and 8.7 at 7.1 eV.", "Light of 589 nm lies above the direct gap, so the index there is the real part of a complex one, which we haven't tested and which can change fast with the wavelength. The mean index doesn't rise from 656 nm to 486, where it is 6.03 and 1.59, so it has no Abbe number.", "Sunlight (AM1.5G) offers 24.6 mA/cm² above the band gap of 1.63 eV, of which a film 500 nm thick on a mirror, with no reflection at its front, absorbs 22.0 by direct transitions. With only the radiative loss of a perfect absorber with that gap, a film's efficiency would be 26.9%. That is as uncertain as the absorption near the edge.", "The shift exceeds the gap that it corrects, so the strength of the absorption near the edge is uncertain. Where that absorption is strong, the index is uncertain too, even at long wavelengths. In a magnet one shift for all transitions is crude, and those within an ion's own shell, which colour many such crystals, are missing. r²SCAN misplaces the f levels of Gd and Yb, so the transitions from or to them are unreliable.", "The order of its spins splits polarisations that the given structure makes alike, so the spread of the onsets is unsure, and the birefringence may owe something to that order.", "The remaining notes are on the crystal's structure and ground state.", "Learned potentials relaxed some other structures of this formula and put them higher, and DFT didn't calculate them, so one may still be lower.", "The magnetic order is undecided, since the lowest states are too close to rank with confidence."]}, "run_times": {"this_property": ["HSE06 single point with band energies (20 atoms, 20 k-points, bands at 8 k-points, spin-polarised): 61 min on 16 vCPUs (Intel Xeon).", "r²SCAN single point with independent-particle optics, 2 runs (20 atoms, 240 k-points, spin-polarised): 9.6 min (1 k-point for the optics, 93 empty bands) and 2.2 h (153 empty bands, k·p interpolation between the k-points) on 16 vCPUs.", "Together these used 54 vCPU-hours."]}}